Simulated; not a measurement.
{"formula": "CaMnAl4SiO3(PO4)3(OH)5", "space_group": "C2/m", "property": "effective masses", "method": {"name": "r²SCAN+U without spin–orbit coupling or phonons, as the bare bands' conductivity masses, averaged over each edge's carriers at 300 K", "program": "The DFT code and BoltzTraP2 26.3.1"}, "notes": ["A carrier's mass is the harmonic mean over directions.", "The distance to the next band is the least at one k-point, among the states within 0.1 eV of the edge.", "The moments are held in their order, which a real crystal may have lost at 300 K. Another order, even of nearly the same energy, can halve or double a heavy mass.", "Values are capped at 50 mₑ. A heavier mass is only rough, and the interpolation's noise can make it far too light.", "These masses can depend strongly on the U, and with the same U two codes differed by a quarter in one of our tests. Real carriers in such a crystal may hop as small polarons, which are left out.", "The remaining notes are on the crystal's structure and ground state.", "In our tests on oxides of divalent Mn or Ni, the gap in r²SCAN with a U was mostly too narrow, by up to 1.8 eV.", "r²SCAN+U can choose the wrong magnetic order, or give one to a crystal that really has none."], "caution": "Some of these results are doubtful; see the notes after them.", "values": {"electron_mass_mₑ": 1.1, "electron_masses_by_direction_mₑ": {"at 13° from c": 1.0, "along b": 1.1, "at 13° from the normal to the bc plane": 1.1}, "electron_density_of_states_mass_mₑ": 0.8, "effective_density_of_conduction_states_at_300_K_per_cm3": 1.8e+19, "conduction_bottom_at": "Γ", "distance_to_the_next_conduction_band_of_its_spin_eV": 0.04, "hole_mass_mₑ": "over 50", "hole_masses_by_direction_mₑ": {"at 10° from the normal to the ab plane": "over 50", "along b": "over 50", "at 10° from a": "over 50"}, "hole_density_of_states_mass_mₑ": 17, "effective_density_of_valence_states_at_300_K_per_cm3": 1.7e+21, "valence_top_at": "Γ", "distance_to_the_next_valence_band_of_its_spin_eV": 0.61}, "structure": {"cell": {"a": 17.171, "b": 11.471, "c": 7.319, "beta": 113.78}, "sites": [["Ca", "4g", 0, 0.2424, 0], ["Mn", "4i", 0.2134, 0, 0.9474], ["Al", "8j", 0.1176, 0.3714, 0.7707], ["Al", "8j", 0.1322, 0.1337, 0.4978], ["H", "4i", 0.173, 0, 0.3024], ["H", "4i", 0.31, 0, 0.6263], ["H", "4i", 0.3614, 0, 0.9374], ["H", "8j", 0.046, 0.2903, 0.4536], ["Si", "4i", 0.4479, 0, 0.6628], ["P", "4i", 0.0337, 0, 0.7669], ["P", "8j", 0.2097, 0.2457, 0.194], ["O", "4i", 0.0929, 0, 0.6462], ["O", "4i", 0.0957, 0, 0.9849], ["O", "4i", 0.1776, 0, 0.4383], ["O", "4i", 0.3473, 0, 0.0564], ["O", "4i", 0.3674, 0, 0.7298], ["O", "4i", 0.4056, 0, 0.418], ["O", "8j", 0.0043, 0.3835, 0.7548], ["O", "8j", 0.0228, 0.1094, 0.2828], ["O", "8j", 0.0885, 0.2585, 0.5779], ["O", "8j", 0.1384, 0.2684, 0.9863], ["O", "8j", 0.1639, 0.2241, 0.3307], ["O", "8j", 0.2306, 0.1474, 0.7391], ["O", "8j", 0.2376, 0.3617, 0.8151]], "relaxed_in": "r²SCAN+U (U = 1.7 eV on Mn)", "starting_structure": "a calculated one from the Materials Project"}, "ground_state": {"method": "r²SCAN+U", "program": "dft", "energy_above_hull_meV_per_atom": 0, "magnetic_order": "antiferromagnetic"}, "notes_on_the_results": {"notes": ["Holes, whose edge lies at Γ: 80 mₑ at 10° from the normal to the ab plane, 160 along b and 220 at 10° from a, with a harmonic mean of 130. Their density-of-states mass, with all bands and valleys, is 16.6 mₑ. At the edge's own wavevector, the next band of its spin lies 0.70 eV lower. Among the states within 0.1 eV of the edge, that vertical distance falls to about 0.61 eV."], "on_the_method": {"known_error": "We have no test on magnets or on bands as narrow as its holes', whose masses depend strongly on the functional and the U, and whose real carriers often hop as small polarons."}}, "run_times": {"this_property": ["r²SCAN+U single point with band energies, 9 runs (70 atoms, 72 k-points, spin-polarised): from 67 s (bands at 1 k-point) to 6.6 min (bands at 160 k-points) on 16 vCPUs (AMD EPYC), summing to 37 min.", "BoltzTraP2, band interpolation and Boltzmann transport (70 atoms, 8 bands, 269 irreducible k-points): 21 s on 4 vCPUs (Intel Xeon).", "Together these used 10 vCPU-hours."]}}